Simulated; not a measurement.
{"formula": "K2Cu2UTe4", "space_group": "C2/m", "property": "orbital make-up of the electronic states", "method": {"name": "r²SCAN+rVV10, with Löwdin's projections of the states", "program": "our DFT code", "known_error": "In our tests on 61 crystals, our DFT code and VASP agreed within 0.05 eV on a centre and 1 point on a share nine times in ten, but another choice of orbitals often changes a share by 10 to 60% of itself, and typically moves a centre by 0.1 eV, or by 0.3 for an early metal's d and 0.7 for a metal's p."}, "notes": ["Our DFT code projects the states on free atoms' orbitals, made orthogonal by Löwdin's method, and our own script averages over energy, so counts and shares are approximate.", "A shell's centre is the mean energy of the middle 80% of its filled states, over all its element's atoms, and its marks are the means around their 10% and 90% points. Its count includes its share of the bonds, so a formally empty shell has one too.", "Energies are from the Fermi level, and states are counted down to −12 eV, or −17 for K 3p, U 6d, Te 5s and Te 5p. A shell may have gaps between its marks, so its centre is a mean and needn't be a level. Weight in a distant band can pull a mark far out, and the centre too.", "In reality the 5f states of U are much changed by spin–orbit coupling and by correlation, which are left out, so their figures are only a rough guide.", "Densities of states are of both spins, and are converged to about 5%, except beside narrow peaks and in dips. Those at the Fermi level are averaged over about 0.1 eV, so beside a steep edge they take in its tail.", "The empty d shell of K isn't projected on, though those of Ca, Sr and Ba are. So the other atoms' figures take in part of that weight, and can read up to about a fifth higher than they would beside one of those three.", "The rest of the states lies in shells that aren't named, such as most elements' outer s, or in no orbital, as between the atoms. Most metals' empty p shells aren't projected on, so their neighbours' counts and shares take in part of that weight.", "The d shell of U is wide enough to take in part of the neighbours' states, so its weight in the filled states and at the Fermi level can be too high.", "These states are calculated without spin–orbit coupling, which would split Te 5p.", "The remaining notes are on the crystal's structure and ground state.", "A partly filled 5f shell has several states in r²SCAN, and a calculation can end in one that is up to 0.1 eV per atom above the lowest, with another gap and another ranking of the magnetic orders. In our tests, r²SCAN's volumes for metals with moments on uranium ran from 4% too small to 7% too large.", "DFT can miss strong correlation in the 5f bands of uranium, so the real states at the Fermi level may be quite different.", "The ground state's band edges weren't searched for again with spin–orbit coupling, so its gap with that may be too wide. The ground state's two gaps alone don't show whether spin–orbit coupling has inverted the bands.", "r²SCAN+rVV10 can give a metal moments that are too large, or that the real one lacks, and can choose the wrong order."], "caution": "The crystal's structure or ground state is in some doubt; see the notes after the results.", "values": {"filled_shells": {"K 3p": {"electrons_per_atom": 6.0, "centre_eV": -14.9, "lower_mark_eV": -15.0, "upper_mark_eV": -14.8}, "Cu 3d": {"electrons_per_atom": 9.8, "centre_eV": -2.57, "lower_mark_eV": -3.6, "upper_mark_eV": -1.4}, "U 6d": {"electrons_per_atom": 2.5, "centre_eV": null, "lower_mark_eV": null, "upper_mark_eV": -1.5}, "U 5f": {"electrons_per_atom": 3.0, "centre_eV": -1.02, "lower_mark_eV": -2.4, "upper_mark_eV": -0.5}, "Te 5s": {"electrons_per_atom": 1.7, "centre_eV": -11.37, "lower_mark_eV": -11.9, "upper_mark_eV": -9.4}, "Te 5p": {"electrons_per_atom": 4.7, "centre_eV": -2.97, "lower_mark_eV": -4.6, "upper_mark_eV": -1.2}}, "states_at_the_fermi_level_per_eV_per_atom": 0.27, "mean_states_per_eV_per_atom_in_ranges_from_the_fermi_level": {"−1.5 to 0 eV": 0.64, "−0.3 to 0 eV": 0.093, "0 to 0.3 eV": 0.34, "0 to 1.5 eV": 0.59}, "shares_at_the_fermi_level_percent": {"U 5f": 65, "Te 5p": 23, "Cu 3d": 5, "U 6d": 3, "Te 5s": 1, "the rest": 3}, "states_at_the_fermi_level_per_eV_per_atom_of_its_element": {"Cu 3d": 0.061, "U 6d": 0.062, "U 5f": 1.57, "Te 5s": 0.003, "Te 5p": 0.14}}, "structure": {"cell": {"a": 15.728, "b": 4.329, "c": 8.35, "beta": 109.8}, "sites": [["K", "4i", 0.1343, 0, 0.5596], ["Cu", "4i", 0.317, 0, 0.0073], ["U", "2a", 0, 0, 0], ["Te", "4i", 0.2037, 0, 0.1848], ["Te", "4i", 0.4774, 0, 0.2429]], "relaxed_in": "r²SCAN+rVV10", "starting_structure": "a calculated one from the Alexandria database"}, "ground_state": {"method": "r²SCAN+rVV10", "program": "our DFT code", "energy_above_hull_meV_per_atom": 0, "magnetic_order": "antiferromagnetic"}, "notes_on_the_results": {"notes": ["Part of U 6d lies far down, among the s bands, which pull its lower mark down to −11.1 eV, and can pull its centre too, which comes out at −3.93 eV, so neither is given as a value.", "Within 1.5 eV of the Fermi level the density of states, per eV and atom and averaged over about 0.1 eV, is highest (1.96) at +1.45 eV. Within 1.5 eV of the Fermi level it is lowest (0.062) at −0.20 eV.", "The remaining notes are on the crystal's structure and ground state.", "The ground state's moments on uranium are the spins alone, without the orbital moments that spin–orbit coupling brings. The real moments on uranium, and their order, may be quite different, and in many such metals they vanish."]}, "run_times": {"this_property": ["Our DFT code, r²SCAN+rVV10 single point with density of states (18 atoms, 9×9×9 k-mesh, 16×16×16 k-mesh for the density of states, spin-polarised): 22 min on 16 vCPUs (AMD EPYC)."]}}